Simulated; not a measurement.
{"property": "migration barrier of a dopant or an impurity", "host": "Sc2O3", "host_structure": "bixbyite", "guest": "Hf", "defect": "interstitial Hf", "charge": 4, "unpaired_electrons": 0, "choice_of_charge": "A rough first look in r²SCAN tried the charges +4, +3 and +2. This one was taken as the lowest of those over part of the gap. It needn't be the stable one at a given Fermi level.", "definition": "The highest point of the lowest path that was found on which the guest can travel without end in at least one direction, counted from the defect's lowest form (a form is a relaxed local minimum), at a fixed charge and spin. As for diffusion in equilibrium, the path needn't pass through that form, though a guest that starts there has to get out of it first. The guest may take a host atom's site while that atom stays beside it (within 3.3 Å for the lowest form, unless the path has a lower one, and about 4.7 Å on the way, or 0.3 Å more in the larger cell). It leaves out the energy to form the defect, and any trapping at others.", "method": "Plane-wave PAW DFT in our DFT code, on the host's r²SCAN lattice, with the supercell fixed and all atoms free. Forms were relaxed from many starts and joined by climbing-image elastic bands, in r²SCAN at 420 eV, in 80 sites with one mean-value k-point. The search then went on from its low forms and hops in 320 sites with the Γ point. In all it took 226 relaxations and 155 bands in r²SCAN. r²SCAN's barrier is from single points on the deciding structures, at 520 eV with one mean-value k-point. HSE06's adds to each of those the change from r²SCAN to HSE06 in the 80-site cell, where both relaxed the forms and the bands. HSE06 had no search of its own. The barrier has no spin polarisation. Single points at 420 eV, with the searches' k-points, then tested the lowest form and the highest saddle against r²SCAN's triplet and, if that lay under 2.5 eV above, against a start with opposite spins. Warnings about magnetism can come from those. A charged cell has a uniform background, and no correction, which would nearly cancel in a barrier. There is no zero-point, thermal, spin–orbit or added dispersion term.", "known_errors": "Against measured barriers of interstitials, r²SCAN missed 13 in covalent semiconductors, mostly silicon, by 0.11 eV on average (at worst 0.75 too low); 5 of H, Li and He in TiO₂, SnO₂ and In₂O₃ by 0.42 eV on average (at worst 1.15 too low); and 10 loosely measured ones, most in nitrides, by 0.43 eV on average (at worst 1.15 too low). HSE06 did about as well. None was of a halogen or in HfO₂, ZrO₂ or Al₂O₃, and a measured barrier can include trapping or be along a harder direction. The search can miss a lower form or path. A second one, with other random starts and twice the effort, moved 3 of 97 barriers by over 0.1 eV. VASP, on the same structures, came within 0.02 eV of 18 r²SCAN barriers of closed-shell defects in hosts with a gap, on average, and 0.11 at worst.", "doubts": ["Some of these results are doubtful; see the notes after them."], "migration_barrier_eV": {"r2SCAN": 2.87, "HSE06": 2.9}, "r2SCAN_barrier_is_for_travel": "in all three dimensions", "directions": {"about": "These are r²SCAN's as relaxed, and those by extent count from form A. Directions and planes are in the conventional cell, and stand for their equivalents, which together may span more dimensions than one path does. All but the lowest had a lighter search, and so are upper bounds.", "r2SCAN_barriers_by_extent_of_travel_eV": {"in all three dimensions": 2.87}, "if_it_never_rests_on_a_host_site": {"r2SCAN_barrier_eV": 2.18, "from_a_form_whose_r2SCAN_energy_is_eV": 1.01, "which_is": "Hf between the sites. Nearest to the guest are 3 O at 1.99 Å and 3 O at 2.26 Å."}}, "path": {"about": "Structures and energies here are r²SCAN's as relaxed, before the final single points, and energies count from form A. A letter stands for all of a form's copies by symmetry, and a hop may be taken either way. Up to five of the lowest forms are listed, with those on the path. Other atoms than those named may lie well off their sites.", "forms": {"A": {"r2SCAN_energy_eV": 0.0, "is": "Hf on a site of Sc, with a displaced Sc atom 3.8 Å from it. Nearest to the guest are 6 O at 2.03 to 2.18 Å."}, "B": {"r2SCAN_energy_eV": 0.0, "is": "Hf on a site of Sc, with a displaced Sc atom 4.0 Å from it. Nearest to the guest are 6 O at 2.04 to 2.16 Å."}, "C": {"r2SCAN_energy_eV": 0.18, "is": "Hf on a site of Sc, with a displaced Sc atom 3.8 Å from it. Nearest to the guest are 6 O at 2.04 to 2.14 Å."}, "D": {"r2SCAN_energy_eV": 0.56, "is": "Hf on a site of Sc, with a displaced Sc atom 2.8 Å from it. Nearest to the guest are 6 O at 1.97 to 2.22 Å."}, "E": {"r2SCAN_energy_eV": 0.7, "is": "Hf 0.5 Å from a site of Sc, with a displaced Sc atom 2.7 Å from it. Nearest to the guest are 3 O at 1.99 Å and 3 O at 2.24 Å."}, "F": {"r2SCAN_energy_eV": 1.01, "is": "Hf between the sites. Nearest to the guest are 3 O at 1.99 Å and 3 O at 2.26 Å."}, "G": {"r2SCAN_energy_eV": 1.12, "is": "Hf between the sites, with a displaced Sc atom 3.0 Å from it. Nearest to the guest are 5 O at 2.00 to 2.14 Å."}, "H": {"r2SCAN_energy_eV": 1.2, "is": "Hf between the sites. Nearest to the guest are 6 O at 2.02 to 2.12 Å."}, "I": {"r2SCAN_energy_eV": 2.01, "is": "Hf 0.3 Å from a site of Sc, with a displaced Sc atom 2.6 Å from it. Nearest to the guest are 4 O at 1.93 to 2.09 Å and 2 O at 2.39 Å."}}, "hops": [{"hop": 1, "between": ["G", "D"], "largest_moves": "Hf by 2.8 Å, Sc by 2.4 Å and Sc by 1.9 Å", "r2SCAN_energies_along_it_eV": [1.12, 1.12, 1.28, 1.72, 2.56, 2.87, 2.83, 2.29, 1.89, 1.59, 0.56], "is_the_highest": true}, {"hop": 2, "between": ["E", "G"], "largest_moves": "O by 0.7 Å and Hf by 0.7 Å", "r2SCAN_energies_along_it_eV": [0.7, 0.79, 1.05, 1.17, 1.12]}, {"hop": 3, "between": ["D", "B"], "largest_moves": "Sc by 2.3 Å and Sc by 2.3 Å", "r2SCAN_energies_along_it_eV": [0.56, 1.03, 1.94, 2.08, 2.3, 2.22, 1.6, 0.45, 0.0]}, {"hop": 4, "between": ["C", "B"], "largest_moves": "Sc by 1.1 Å", "r2SCAN_energies_along_it_eV": [0.18, 0.34, 0.28, 0.11, 0.0]}, {"hop": 5, "between": ["A", "C"], "largest_moves": "Sc by 1.1 Å", "r2SCAN_energies_along_it_eV": [0.0, 0.17, 0.35, 0.26, 0.18]}, {"hop": 6, "between": ["I", "A"], "largest_moves": "Sc by 2.0 Å", "r2SCAN_energies_along_it_eV": [2.01, 2.23, 2.48, 2.1, 1.21, 0.74, 0.38, 0.22, 0.0]}], "a_sequence_of_hops_that_repeats": [1, 2, 2, 1, 3, 4, 5, 6, 6, 5, 4, 3], "at_the_highest_saddle": "Nearest to the guest are 6 O at 2.00 to 2.27 Å.", "in_HSE06": "Its value is from another path than this one, which comes close in r²SCAN."}, "r2SCAN_as_relaxed_by_sites_in_the_supercell_eV": {"80": 2.86, "320": 2.87, "80, for the larger cell's form and saddle": 3.01}, "structures": {"about": "The cells are the host's r²SCAN ones. The atoms are those within 4.5 Å of the guest, in Å from it, as r²SCAN relaxed them. The saddle needn't lie beside the lowest form.", "space_group": "Ia-3 (206)", "conventional_cell_ang": [[9.835, 0.0, 0.0], [0.0, 9.835, 0.0], [0.0, 0.0, 9.835]], "supercell_ang": [[-9.835, 9.835, 9.835], [9.835, -9.835, 9.835], [9.835, 9.835, -9.835]], "lowest_form": ["Hf 0.00 0.00 0.00", "O 0.90 1.50 -1.03", "O -0.94 1.47 1.08", "O -1.32 -0.67 -1.46", "O 1.32 -0.62 1.50", "O 1.35 -1.17 -1.13", "O -1.30 -1.25 1.21", "Sc 0.02 -2.13 -2.49", "Sc 2.12 0.37 -2.48", "Sc 2.52 -2.10 0.36", "Sc -2.14 0.41 2.53", "Sc 0.33 -1.78 2.84", "Sc -2.68 -1.97 -0.55", "O 0.83 -3.34 1.17", "O -0.99 -3.42 -0.88", "Sc -1.21 -3.33 1.26", "Sc -0.02 2.85 -2.47", "Sc 0.02 2.84 2.49", "Sc 2.47 2.84 -0.33", "Sc -2.49 2.84 0.35", "Sc 2.89 0.44 2.49", "Sc -2.87 0.44 -2.52", "O -1.31 1.43 -3.38", "O 1.30 1.41 3.42", "O 0.91 -0.83 -3.81", "O -0.95 -0.74 3.94", "O 3.60 1.42 -1.49", "O -1.40 3.75 -1.16", "O 1.39 3.75 1.18", "O -3.62 1.42 1.53", "O -3.55 1.90 -1.17", "O 3.97 -0.81 1.08", "O 3.55 1.90 1.18", "O -4.08 -0.74 -1.14", "O 1.38 1.86 -3.72", "O -1.40 1.89 3.76"], "highest_saddle": ["Hf 0.00 0.00 0.00", "O -0.52 -0.34 1.90", "O 0.03 2.00 -0.41", "O -2.07 -0.11 -0.25", "O 2.06 0.23 -0.30", "O 0.03 -2.08 -0.44", "O -0.05 -0.15 -2.26", "Sc -1.53 -2.01 1.13", "Sc 1.63 -1.53 -1.76", "Sc -1.63 1.37 -1.91", "Sc 2.03 2.20 0.37", "O 2.32 -0.37 2.42", "O 0.05 2.56 2.25", "Sc -1.34 3.26 0.91", "O -0.01 -2.97 2.11", "O 2.66 -2.50 -0.25", "Sc 0.81 -1.37 3.36", "Sc -1.25 1.16 3.33", "O -2.66 2.55 -0.65", "Sc 3.57 -1.03 0.96", "O -2.67 2.04 2.04", "O -0.41 2.48 -3.07", "Sc 1.12 1.11 -3.66", "O -2.75 -2.88 -0.23", "O 2.63 -0.25 -3.01", "Sc -3.44 -1.37 -1.56", "Sc -3.82 1.15 0.56", "Sc 1.17 -3.81 0.58", "O -2.80 0.14 -2.92", "O 2.26 2.44 -2.41", "Sc 0.68 3.69 -1.75", "Sc 3.72 1.00 -1.74", "O 2.86 2.56 2.08", "Sc -1.38 -3.87 -1.59", "Sc -1.38 -1.02 -4.07", "O -2.25 -2.51 -2.91"]}, "notes_on_the_results": {"doubts": ["In r²SCAN another form that isn't compact lies up to 0.1 eV below the one that the barrier counts from. It isn't the zero here, so the barrier may be too low by that much, or the defect may break up before it travels."]}, "warnings_in_any_run_including_those_set_aside": {"cutoff_below_recommended": "The cutoff of 420 eV is below the recommended 500 eV.", "changed_orbitals": "An atom's p, d or f electrons moved to other orbitals or atoms between two SCF runs.", "lost_moment": "An atom or the cell lost its initial magnetic moment.", "changed_spin": "The magnetic moment of an atom or the cell changed by 0.0 Bohr magnetons between two SCF runs.", "neb_end_point": "The first end point is at least 0.026 eV higher than another geometry on the same side of the energy maximum, so the barrier from this end point is underestimated."}, "run_times": ["a first look at one charge, with several r²SCAN relaxations side by side, in our DFT code (81 atoms): 183 s on 16 vCPUs (AMD EPYC).", "a stretch of the search, which is many r²SCAN relaxations and elastic bands, in our DFT code, 4 runs (81 to 321 atoms): 5,213 to 6,172 s each on 16 vCPUs (AMD EPYC).", "r²SCAN single point, in our DFT code, 2 runs (81 atoms): 19 to 20 s each on 16 vCPUs (AMD EPYC).", "r²SCAN single point, at the higher cutoff and on the finer mesh, in our DFT code, 4 runs (321 atoms): 122 to 164 s each on 16 vCPUs (AMD EPYC).", "relaxations in r²SCAN and then in HSE06, in our DFT code, 2 runs (81 atoms): 72 to 84 s each on 16 vCPUs (AMD EPYC).", "elastic bands in r²SCAN and then in HSE06, with their ends' relaxations, in our DFT code, 2 runs (81 atoms): 387 to 514 s each on 16 vCPUs (AMD EPYC).", "HSE06 single point, in our DFT code (81 atoms): 53 s on 16 vCPUs (AMD EPYC).", "r²SCAN single points that test a closed shell against spin-polarised states, in our DFT code, 3 runs (81 to 321 atoms): 50 to 410 s each on 16 vCPUs (AMD EPYC)."]}